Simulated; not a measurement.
{"formula": "Y3Zn2Ga4", "space_group": "C2/m", "property": "Bader charges", "method": {"name": "r²SCAN, with Bader's analysis of the density", "program": "our DFT code", "known_error": "In our tests on over 100 crystals, our DFT code's and VASP's mean charges of an element differed by 0.01 e in the median, and by about 0.3 e at most, in perchlorates, where our DFT code's match a calculation with all the electrons."}, "notes": ["A Bader charge is not an oxidation state: in a salt it's usually smaller, and in an alloy it also counts how the atoms share the space.", "Our own script averages the atoms' charges, and gives any maximum of the density on a bond between two like atoms of a non-metal or metalloid to those atoms.", "Electrons between the atoms, as in an electride, count as an atom's unless the density has a maximum there."], "values": {"mean_charges_e": {"Y": 1.62, "Zn": -0.57, "Ga": -0.93}, "mean_basin_volumes_Å3": {"Y": 16.5, "Zn": 19.5, "Ga": 23.4}}, "structure": {"cell": {"a": 10.623, "b": 4.31, "c": 8.367, "beta": 108.23}, "sites": [["Y", "2a", 0, 0, 0], ["Y", "4i", 0.3341, 0, 0.3321], ["Zn", "4i", 0.3887, 0, 0.7201], ["Ga", "4i", 0.0652, 0, 0.3984], ["Ga", "4i", 0.2907, 0, 0.9544]], "relaxed_in": "r²SCAN", "starting_structure": "a calculated one from the Alexandria database"}, "ground_state": {"method": "r²SCAN", "program": "our DFT code", "energy_above_hull_meV_per_atom": 24, "magnetic_order": "none"}, "run_times": {"this_property": ["Our DFT code, r²SCAN single point with Bader charges (9 atoms, 480 k-points): 13 s on 16 vCPUs (AMD EPYC)."]}}